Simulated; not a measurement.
{"formula": "Fe2(SeO3)3", "space_group": "P6_3/m", "property": "relaxed structure and ground state", "method": {"name": "r²SCAN+U (U = 2.5 eV on Fe)", "program": "dft", "in_general": "The crystal is relaxed with density functional theory in a plane-wave PAW code, using r²SCAN+U, with spin. That is r²SCAN, a meta-GGA functional, with Dudarev's U of 1.4 eV on Ti, 1 eV on V, 1 eV on Cr, 1.7 eV on Mn, 2.5 eV on Fe, 2.3 eV on Co, 2.4 eV on Ni, 2.7 eV on Mo and 3 eV on W. DFT starts from a learned potential's guess (PET-MAD or PET-OMat) where that lies near the starting structure, and from the starting structure too where the guess goes far. A few collinear magnetic orders are tried wherever a moment survives, and the relaxation keeps the starting symmetry unless such an order, or an order of the orbitals, lowers it. All this is at 0 K, for perfectly ordered crystals, without zero-point energy, spin–orbit coupling or long-range dispersion forces. Each U acts on the metal's d orbitals, made orthogonal to its neighbours' orbitals. Shinagawa et al. fitted the values to oxides' enthalpies and cathodes' voltages (2026, arXiv:2611.35542), and we refitted V's and Fe's to measured enthalpies, since theirs act on other orbitals and are too strong on these. With a U the d electrons can settle in several states. So where a magnetic ion's electrons have a choice of orbitals, or a magnet has little or no gap, the DFT code searches for the lowest state within the cell. Where its orbitals have less symmetry than the crystal, the atoms are free to follow. Bonding puts some charge into orbitals that are formally empty, most often under 0.4 of an electron for each orbital and spin, but up to about 0.75 in those that point at the anions around trivalent or tetravalent Mn or Ni. So a d shell's printed occupations add up to more than its ion's count, by about 0.3 for a divalent ion in an oxide, 1 for a trivalent one, 2 for a tetravalent one, and 2 to 4.5 where it is formally empty.", "caveats": ["The reference energies of O₂, F₂, Cl₂ and each metal with a U, and most values of U, were fitted to measured formation enthalpies, which may have included this crystal's.", "Iron's U was chosen here to suit measured enthalpies, one measured voltage and the measured band gap of Fe₂O₃."]}, "values": {"volume_Å3_per_atom": 14.38, "density_g_per_cm3": 4.06, "formation_energy_eV_per_atom": -1.184, "band_gap_eV": 2.71, "least_direct_gap_eV": 2.75, "magnetic_order": "antiferromagnetic", "net_spin_moment_μB_per_formula_unit": 0.0, "largest_atomic_spin_moment_μB": 3.95}, "structure": {"cell": {"a": 7.942, "c": 7.371}, "sites": [["Fe", "4f", "1/3", "2/3", 0.0467], ["Se", "6h", 0.3056, 0.0331, 0.25], ["O", "6h", 0.1203, 0.5221, 0.25], ["O", "12i", 0.1781, 0.7599, 0.5706]], "relaxed_in": "r²SCAN+U (U = 2.5 eV on Fe)", "starting_structure": "a measured one from the Crystallography Open Database", "before_relaxation": {"space_group": "P6_3/m", "cell": {"a": 7.872, "c": 7.326}, "sites": [["Fe", "4f", "1/3", "2/3", 0.0461], ["Se", "6h", 0.3037, 0.0338, 0.25], ["O", "6h", 0.1197, 0.5204, 0.25], ["O", "12i", 0.1794, 0.7627, 0.5707]]}}, "measured": ["Measured at an unlisted temperature: a = 7.872 Å and c = 7.326 Å (Kovrugin et al., The Journal of Physical Chemistry C, 2016; COD 1542288). The relaxed volume is 2.4% larger. In the measured cell, the relaxed fractional coordinates put every atom within 0.02 Å of its measured place."], "notes_on_the_results": {"notes": ["Relaxed Fe₂(SeO₃)₃: space group P6_3/m, 28 atoms in the primitive cell, 14.38 Å³ per atom, 4.06 g/cm³", "Neighbours: Fe has 6 O (3 at 1.93 and 3 at 2.12 Å) [FeO₆ octahedron, angles 75 to 101°]. Se has 3 O (2 at 1.69 and 1 at 1.73 Å) [SeO₃ trigonal pyramid]. O1 has 1 Se at 1.73 Å and 2 Fe at 2.12 Å. O2 has 1 Se at 1.69 Å and 1 Fe at 1.93 Å (Se–O–Fe 144°). The shortest Fe–Fe distance is 3.00 Å.", "Formation energy: −1.184 eV per atom, from Fe's fitted energy, trigonal Se (space group P3_121) and O₂'s fitted energy.", "Magnetism: antiferromagnetic, with no net moment. Spins are opposed in all of the Fe–Fe pairs at 3.00 Å. The spins form alternating (111) layers, 1.7 Å apart. The moments within atomic spheres, whose radii are about 0.4 of each atom's shortest bond and so grow with it, are Fe ±3.95, O2 ±0.08 μB.", "This is the lowest state found from 12 collinear starts. On the structure relaxed from parallel spins, rougher runs with fewer k-points give the states these energies in meV per Fe, by the share of Fe–Fe pairs that are opposed: this order (all at 2.98 Å, all at 4.38 Å and none at 4.63 Å), −24; none at 2.98 Å, all at 4.38 Å and half at 4.63 Å, −23; all at 2.98 Å, all at 4.38 Å and 1/3 at 4.63 Å, −22; all at 2.98 Å, all at 4.38 Å and 2/3 at 4.63 Å, −19.8; parallel, 0. With each relaxed and with the full k-points, this state lies 24 meV per Fe below parallel spins. The list leaves out further states, from −18.0 up.", "Occupations of the d shells' natural orbitals, out of 1 for each spin, with U = 2.5 eV on Fe: Fe, majority 0.99 × 5 and minority 0.24 × 2, 0.10 × 2, 0.08.", "Band gap (r²SCAN+U): 2.71 eV, indirect, from M to Γ. The least direct gap is 2.75 eV, at a point near k = (0.34, 0.22, 0.15). Here k is in the reciprocal axes of the conventional cell."]}, "run_times": {"this_calculation": ["The learned potential PET-OMat, first guess at the structure, which DFT may not use (28 atoms): 10 s on 4 vCPUs (AMD EPYC).", "r²SCAN+U single point, 8 runs (28 atoms): from 11 s (3×3×3 k-mesh, light settings) to 29 s (36 k-points, spin-polarised) on 4 vCPUs (AMD EPYC), summing to 2.5 min.", "r²SCAN+U single point, 10 runs (spin-polarised): from 7 s (28 atoms, 48 k-points, light settings) to 38 s (56 atoms, 32 k-points, light settings) on 16 vCPUs, summing to 3.4 min.", "r²SCAN+U relaxation, 2 runs (28 atoms, 3×3×3 k-mesh, spin-polarised): 14 s (5 steps) and 15 s (7 steps) on 16 vCPUs (AMD EPYC).", "r²SCAN+U single point with band energies, 4 runs (28 atoms, 5×5×5 k-mesh, spin-polarised): from 29 s (bands at 21 k-points) to 57 s (bands at 71 k-points) on 16 vCPUs (AMD EPYC), summing to 2.6 min.", "Together these used 1.9 vCPU-hours."]}}